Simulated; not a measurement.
{"material": "amorphous Ta₀.₉Ge₀.₁O₂.₄₅ on GaN", "family": "amorphous insulators on GaN and silicon carbide", "design": {"channel": "GaN", "host": "Ta", "guest": "Ge", "share": 0.1, "nitrogen": 0}, "what": "one cell of amorphous Ta₀.₉Ge₀.₁O₂.₄₅", "formula": "Ta26Ge3O71", "method": "Quenched from the melt with the learned potential PET-MAD, which also gave the vibrations, and relaxed with its cell in r²SCAN (our DFT code). The gap with vibrations is from one snapshot, so its difference from the gap at rest is noisy. A gap is at Γ. It passes over one filled level for every 20 anions, and up to as many empty ones that are spread over fewer than ten atoms. The optical permittivity is from r²SCAN in VASP.", "check_against_measurements": {"summary": "Barriers for holes were compared with 18 photoemission values from three groups, mostly of simple oxides on GaN. A change of insulator within one group's values was 0.63 eV off, against 1.03 eV for predicting no change, but among the metal oxides alone it was hardly better than predicting no change. Barriers for electrons failed the same check (1.6 eV off, no better than no change), and oxynitrides, the interface's own dipole and the other properties are unchecked.", "properties": {"barrier for holes": {"bar": "missed, with an error in a change of 0.63 eV, where 0.5 was allowed and predicting no change gives 1.03", "least_change_taken_as_resolved": "0.65 eV"}}, "failed": {"barrier for electrons": "an error in a change of 1.63 eV, against a bar of 0.50 and 1.60 for predicting no change"}}, "known_limit": "Against 12 measured cases on GaN and SiC, ten of this method's conduction edges were within about 0.8 eV, as often high as low. MgO's was about 3 eV too low, and that of an oxide of Al and Ti 1.5 eV too high. So a change in the barrier for electrons between insulators was no better than predicting none.", "caveats": ["By our own rule, a cell is partly crystallised if its cations' strongest Bragg peak is over half a perfect crystal's. Glassy ones have 0.15 to 0.4 of it, and some lie between.", "The hybrid's gaps of these glasses can miss those of real films by about 2 eV either way. Silica's is 9.9 eV against a measured 8.9 (Afanas'ev and Stesmans, 2000), and MgO's barriers on GaN are 2.3 eV for holes and 0.1 for electrons, against a measured 1.2 and 2.8 (Supardan and colleagues, 2019)."], "quench_ps": 13.8, "partly_crystallised": false, "density_g_cm3": 6.626, "optical_permittivity_zz": 3.843, "gap_ev": {"r2scan": 3.968, "hse06": 5.043, "dielectric_dependent_pbe0": 5.904, "dielectric_dependent_pbe0_with_vibrations": 5.514}, "cations": {"Ge": {"anions_around": 4.333, "median_bond_angstrom": 1.767}, "Ta": {"anions_around": 5.385, "median_bond_angstrom": 1.938}}, "largest_force_left_ev_angstrom": 0.04, "structure_from_learned_potential": {"lattice_angstrom": [[11.495, 0.0, 0.0], [0.0, 11.495, 0.0], [0.0, 0.0, 11.495]], "sites_fractional": [["O", 0.1729, 0.5688, 0.3992], ["O", 0.3303, 0.5829, 0.7524], ["O", 0.8583, 0.7046, 0.1024], ["Ge", 0.7962, 0.9356, 0.3696], ["Ta", 0.4265, 0.4405, 0.7631], ["O", 0.2904, 0.4757, 0.1471], ["O", 0.7472, 0.1763, 0.8708], ["Ta", 0.9018, 0.8608, 0.0918], ["O", 0.6632, 0.0032, 0.3397], ["O", 0.4507, 0.7979, 0.2596], ["Ta", 0.0806, 0.9407, 0.3441], ["O", 0.6508, 0.2863, 0.3034], ["O", 0.4643, 0.0223, 0.2064], ["Ta", 0.1574, 0.2282, 0.3759], ["O", 0.5577, 0.8198, 0.4518], ["O", 0.9899, 0.6488, 0.8569], ["O", 0.636, 0.2708, 0.5625], ["O", 0.4166, 0.0143, 0.4489], ["O", 0.8151, 0.2949, 0.1074], ["O", 0.3217, 0.8529, 0.0377], ["Ta", 0.7621, 0.9453, 0.6648], ["Ta", 0.6347, 0.6769, 0.771], ["O", 0.3548, 0.2041, 0.1061], ["O", 0.3823, 0.412, 0.9438], ["O", 0.816, 0.8308, 0.2609], ["O", 0.4365, 0.6593, 0.0598], ["O", 0.1654, 0.8125, 0.7823], ["O", 0.9746, 0.7349, 0.635], ["Ta", 0.3037, 0.2548, 0.9562], ["O", 0.1933, 0.3961, 0.5652], ["Ta", 0.4889, 0.1028, 0.0623], ["O", 0.5232, 0.4607, 0.225], ["Ta", 0.8254, 0.6483, 0.2655], ["O", 0.5597, 0.3263, 0.7622], ["Ge", 0.2228, 0.1801, 0.734], ["Ta", 0.004, 0.7939, 0.7921], ["Ta", 0.0087, 0.3443, 0.6018], ["O", 0.546, 0.5473, 0.8147], ["O", 0.309, 0.3059, 0.7736], ["Ta", 0.0038, 0.3226, 0.0604], ["O", 0.6182, 0.7383, 0.93], ["O", 0.7967, 0.9921, 0.0682], ["Ta", 0.1438, 0.5171, 0.2453], ["Ta", 0.7066, 0.2668, 0.7204], ["Ta", 0.3043, 0.7919, 0.1857], ["Ta", 0.5782, 0.3484, 0.4359], ["O", 0.712, 0.0957, 0.6734], ["O", 0.0558, 0.3606, 0.2069], ["O", 0.2357, 0.9013, 0.2771], ["O", 0.1222, 0.1041, 0.2815], ["O", 0.7847, 0.6241, 0.7761], ["O", 0.6576, 0.8476, 0.7329], ["O", 0.2021, 0.6674, 0.1852], ["O", 0.5911, 0.4216, 0.0283], ["O", 0.9689, 0.8609, 0.9437], ["O", 0.5255, 0.9559, 0.9889], ["O", 0.4179, 0.3426, 0.4147], ["Ta", 0.2845, 0.7363, 0.6951], ["Ta", 0.5614, 0.6534, 0.4478], ["O", 0.4194, 0.7855, 0.8102], ["O", 0.8797, 0.6532, 0.4177], ["Ta", 0.3055, 0.4588, 0.4725], ["O", 0.9352, 0.4542, 0.9909], ["O", 0.1495, 0.3284, 0.9942], ["O", 0.056, 0.7852, 0.3946], ["O", 0.0892, 0.2173, 0.679], ["O", 0.9581, 0.1685, 0.0126], ["O", 0.8562, 0.2944, 0.6321], ["O", 0.6667, 0.6657, 0.3168], ["O", 0.7836, 0.8895, 0.5142], ["O", 0.9016, 0.9251, 0.7415], ["O", 0.994, 0.5756, 0.2403], ["O", 0.3311, 0.853, 0.5926], ["O", 0.6307, 0.1812, 0.0883], ["O", 0.6336, 0.4954, 0.4568], ["O", 0.3023, 0.0632, 0.681], ["O", 0.1515, 0.9703, 0.4909], ["O", 0.4227, 0.4432, 0.6018], ["Ta", 0.4385, 0.4966, 0.0868], ["Ta", 0.7914, 0.15, 0.0199], ["O", 0.7682, 0.499, 0.2067], ["O", 0.2549, 0.1637, 0.4811], ["O", 0.0201, 0.2646, 0.4521], ["O", 0.5898, 0.6594, 0.6109], ["Ta", 0.6708, 0.3805, 0.1634], ["O", 0.0068, 0.4334, 0.7534], ["Ta", 0.0322, 0.6552, 0.5023], ["Ta", 0.5099, 0.9373, 0.3441], ["O", 0.9266, 0.01, 0.3686], ["Ge", 0.2921, 0.0045, 0.5408], ["O", 0.7763, 0.3965, 0.8083], ["O", 0.4415, 0.1632, 0.9152], ["O", 0.9899, 0.4977, 0.5349], ["O", 0.0284, 0.8975, 0.1786], ["Ta", 0.4702, 0.8032, 0.9593], ["O", 0.1825, 0.664, 0.5921], ["O", 0.2267, 0.3768, 0.3343], ["O", 0.2094, 0.1405, 0.8824], ["Ta", 0.8956, 0.5044, 0.8391], ["O", 0.4078, 0.6004, 0.4322]]}, "structure_after_r2scan": {"lattice_angstrom": [[11.015, 0.277, -0.074], [0.277, 11.554, 0.224], [-0.074, 0.224, 11.943]], "sites_fractional": [["O", 0.157, 0.5619, 0.4057], ["O", 0.3428, 0.6074, 0.7593], ["O", 0.8456, 0.71, 0.1047], ["Ge", 0.7897, 0.9291, 0.3627], ["Ta", 0.4303, 0.4548, 0.7654], ["O", 0.2739, 0.4745, 0.1319], ["O", 0.7683, 0.1879, 0.8797], ["Ta", 0.9272, 0.8465, 0.0927], ["O", 0.6436, 0.9747, 0.3158], ["O", 0.43, 0.8103, 0.2246], ["Ta", 0.0839, 0.9505, 0.3626], ["O", 0.6572, 0.2799, 0.3044], ["O", 0.4345, 0.0395, 0.2039], ["Ta", 0.1446, 0.242, 0.3646], ["O", 0.5221, 0.8046, 0.4321], ["O", 0.0303, 0.6157, 0.8392], ["O", 0.648, 0.2627, 0.5699], ["O", 0.422, 0.0187, 0.448], ["O", 0.8165, 0.2882, 0.1127], ["O", 0.2865, 0.8422, 0.0345], ["Ta", 0.7392, 0.9459, 0.6603], ["Ta", 0.6442, 0.6807, 0.7657], ["O", 0.3619, 0.2256, 0.0933], ["O", 0.3784, 0.4227, 0.9322], ["O", 0.8364, 0.8229, 0.2676], ["O", 0.4388, 0.6467, 0.0368], ["O", 0.1365, 0.8195, 0.7617], ["O", 0.9614, 0.7342, 0.6314], ["Ta", 0.3059, 0.2653, 0.9437], ["O", 0.1932, 0.3926, 0.5693], ["Ta", 0.4883, 0.1009, 0.0638], ["O", 0.5169, 0.4655, 0.2187], ["Ta", 0.8268, 0.6465, 0.2631], ["O", 0.5621, 0.3312, 0.7608], ["Ge", 0.2418, 0.187, 0.7294], ["Ta", 0.9823, 0.766, 0.7902], ["Ta", 0.0151, 0.3434, 0.6059], ["O", 0.5668, 0.5467, 0.8054], ["O", 0.3128, 0.3174, 0.7708], ["Ta", 0.0051, 0.3198, 0.074], ["O", 0.5997, 0.7476, 0.9037], ["O", 0.8274, 0.9834, 0.0629], ["Ta", 0.1535, 0.5162, 0.2485], ["Ta", 0.7153, 0.2658, 0.7272], ["Ta", 0.2624, 0.8142, 0.187], ["Ta", 0.5933, 0.3366, 0.4409], ["O", 0.7002, 0.0938, 0.7006], ["O", 0.0664, 0.3508, 0.2163], ["O", 0.2519, 0.9154, 0.3122], ["O", 0.1093, 0.1118, 0.2874], ["O", 0.8108, 0.6474, 0.7932], ["O", 0.6246, 0.8461, 0.7052], ["O", 0.2237, 0.6649, 0.2177], ["O", 0.5866, 0.4017, 0.0362], ["O", 0.9785, 0.8223, 0.9485], ["O", 0.5056, 0.9467, 0.0067], ["O", 0.4268, 0.3414, 0.4396], ["Ta", 0.2774, 0.755, 0.6945], ["Ta", 0.5629, 0.6455, 0.4526], ["O", 0.377, 0.8202, 0.8219], ["O", 0.8996, 0.6333, 0.4045], ["Ta", 0.3048, 0.4615, 0.4807], ["O", 0.9279, 0.4459, 0.9888], ["O", 0.1485, 0.3274, 0.9982], ["O", 0.0508, 0.7997, 0.4158], ["O", 0.1035, 0.2045, 0.6621], ["O", 0.9778, 0.1663, 0.0323], ["O", 0.8632, 0.2832, 0.6399], ["O", 0.6695, 0.6654, 0.3246], ["O", 0.7745, 0.9125, 0.5095], ["O", 0.865, 0.8996, 0.7566], ["O", 0.9985, 0.5735, 0.2187], ["O", 0.3261, 0.8699, 0.596], ["O", 0.6431, 0.1526, 0.0932], ["O", 0.6429, 0.4826, 0.4524], ["O", 0.3347, 0.0843, 0.6667], ["O", 0.1417, 0.9908, 0.5017], ["O", 0.4151, 0.4627, 0.6113], ["Ta", 0.4321, 0.4918, 0.0783], ["Ta", 0.8045, 0.1457, 0.0251], ["O", 0.769, 0.4998, 0.2051], ["O", 0.2506, 0.1726, 0.4666], ["O", 0.0129, 0.2875, 0.451], ["O", 0.6085, 0.6531, 0.6056], ["Ta", 0.6718, 0.3818, 0.1738], ["O", 0.0234, 0.3937, 0.7685], ["Ta", 0.0339, 0.6553, 0.5113], ["Ta", 0.4779, 0.9328, 0.3282], ["O", 0.9147, 0.0138, 0.3482], ["Ge", 0.2959, 0.0248, 0.538], ["O", 0.7797, 0.4094, 0.7897], ["O", 0.4513, 0.1643, 0.9173], ["O", 0.9839, 0.5069, 0.574], ["O", 0.0716, 0.8704, 0.1792], ["Ta", 0.4451, 0.8049, 0.9606], ["O", 0.1925, 0.6665, 0.5884], ["O", 0.24, 0.3828, 0.3385], ["O", 0.2165, 0.1503, 0.8715], ["Ta", 0.9146, 0.49, 0.836], ["O", 0.4068, 0.5944, 0.4296]]}, "run_times": ["r²SCAN and HSE06 on the channel's crystal in our DFT code (4 atoms): 11 s on 16 vCPUs (Intel Xeon).", "melt, quench and vibrations of the glass with PET-MAD, 6 runs (100 atoms): 2,168 to 2,248 s each on 4 vCPUs (AMD EPYC).", "r²SCAN relaxation of the glass in our DFT code, 6 runs (100 atoms): 132 to 803 s each on 16 vCPUs (AMD EPYC, Intel Xeon).", "levels of the glass in our DFT code, once with HSE06 and twice with dielectric-dependent PBE0, 6 runs (100 atoms): 270 to 568 s each on 16 vCPUs (AMD EPYC, Intel Xeon).", "melt and quench of the insulator on the channel with PET-MAD, 10 runs (284 atoms): 1,130 to 1,879 s each on 16 vCPUs (AMD EPYC).", "r²SCAN relaxation of the stack in our DFT code, 10 runs (374 atoms): 393 to 1,088 s each on 16 vCPUs (AMD EPYC, Intel Xeon)."]}